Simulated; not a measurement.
{"material": "amorphous SiO₂/largely crystalline HfO₂ with an oxide layer of V", "family": "dipole layers between amorphous silica and largely crystalline hafnia", "design": {"dopant": "V", "codopant": null, "share": 50}, "added_cations_1e14_per_cm2": {"V": 7.26}, "method": "Learned potentials made this structure. NEP89 quenched the two films, and PET-MAD relaxed them, and then, with every mass set to 25 u, melted the middle of the stack at 5000 K, held it at 3200 K for 4.5 ps, cooled it to 1400 K in 9 ps and then to 100 K, and relaxed it. r²SCAN at 500 eV (PAW, Γ point, dipole correction) then relaxed it for up to 12 steps, towards 0.12 eV/Å. Atoms tagged 0 stayed where the potentials put them, and those tagged 2 moved as one body. The undoped stacks' and crystalline oxides' values were calculated beforehand in the DFT code, with the same PAW files. A threshold shift is the vacuum step of a blank, which is the same stack with a layer of HfO₂, less this stack's.", "check_against_measurements": "This method missed its check: for six elements, differences between mean shifts were 0.32 V off, where 0.25 was allowed and predicting no change gives 0.44. That supports a large change's direction, and not its size. The other quantities are unchecked. No measured shift was compared for V.", "limits": "There is no silicon channel, gate metal or fixed charge, and the layer was put at the interface by hand. The potentials have no explicit long-range electrostatics. PET-MAD's energies favour large dipoles more than r²SCAN's do, so it probably exaggerates differences between layers. The slab's free faces can set its gap. The melt's height is fixed by an assumed volume for each oxide, which the added thickness mostly repeats.", "note": "This is one small glass. Its step scatters from glass to glass by 0.6 to 1.2 V, depending on the layer, so only the mean of many is a prediction. A state's shares are as the DFT code divides it among the atoms, and another division would give other shares.", "zero_of_the_shifts": "The blank only adds HfO₂ to HfO₂, which should shift nothing, yet its vacuum step lies 0.26 ± 0.05 V from that of the stack with no layer, for an unknown cause. So the zero of these shifts is unsure by about that much, and those from the blank were mostly more negative than the measured ones.", "threshold_shift_of_all_cells_V": {"mean": -0.254, "standard_error": 0.067, "cells": 125, "mean_from_the_stack_with_no_layer": 0.003}, "r2SCAN": {"vacuum_step_hafnia_less_silica_eV": -1.567, "slab_gap_eV": 1.88, "highest_filled_state_shares": {"O": 0.94, "Si": 0.0, "Hf": 0.05, "V": 0.0}, "lowest_empty_state_shares": {"O": 0.23, "Si": 0.0, "Hf": 0.03, "V": 0.74}, "threshold_shift_V": 0.477, "largest_force_left_eV_per_angstrom": 0.11, "dopants": {"V": {"effective_coordination_number": 4.12, "oxygen_bond_angstrom": 1.738, "share_of_its_oxygens_on_Si": 0.12, "share_of_its_oxygens_on_Hf": 0.79}}, "Si_O_Si_bridges": 46, "oxygens_on_one_Si": 4, "O_O_bonds": 0}, "structure_from_the_learned_potentials": {"cell_angstrom": [10.5, 10.5, 30.0], "elements": "O O O Si O O Si Si O O O O O O Si O O Si Si O O O Si O O Si Si Si Si O O O Si Si O O O O O O O O O Si O Si O O O O O O Si Si Si O Si O Si O Si O O Si O Si Si O O O O O O O Hf Hf O O O Hf O O O Hf O Hf Hf O O O O Hf O Hf O O Hf O Hf O Hf O O Hf O Hf O O O O O O Hf O O O O Hf Hf Hf O O O O O Hf O Hf O O O Hf Hf Hf O O Hf O Hf O O O O O O O O O O V V O V O O O O V V O O O O O O O O O V V O V", "tags": "0101010001001100011110011111000000101000011100110011001110000000111100112121111221111222211111112111122221221222211122112221111212112112212211211111111111111111111111111111", "positions_angstrom": [[1.491, 1.993, 8.776], [2.187, 4.243, 10.164], [9.067, 2.102, 5.27], [5.715, 9.64, 10.876], [9.126, 8.83, 7.427], [2.788, 6.038, 12.064], [10.117, 4.784, 8.151], [3.852, 3.66, 6.439], [1.049, 8.034, 7.494], [4.997, 8.39, 10.184], [8.272, 7.332, 5.427], [5.706, 0.946, 7.997], [7.631, 2.056, 9.733], [0.346, 10.12, 8.966], [5.2, 6.271, 7.053], [8.322, 10.027, 5.232], [3.523, 3.583, 7.999], [0.867, 0.874, 9.818], [2.135, 4.588, 11.749], [0.566, 4.568, 12.154], [9.05, 8.949, 11.77], [2.605, 4.09, 5.526], [10.39, 8.672, 8.43], [1.904, 0.314, 10.957], [9.054, 6.216, 11.61], [8.642, 2.032, 11.008], [8.006, 9.896, 12.537], [9.688, 4.746, 11.313], [1.323, 4.971, 5.901], [8.034, 4.657, 5.623], [4.728, 7.453, 6.047], [4.507, 6.543, 8.501], [7.152, 0.854, 8.748], [3.943, 8.838, 6.343], [2.517, 7.611, 9.968], [4.949, 4.838, 6.349], [10.022, 4.702, 9.728], [9.481, 3.463, 7.447], [6.614, 1.457, 5.551], [8.233, 0.871, 7.529], [0.058, 4.29, 5.161], [6.847, 10.142, 9.798], [3.83, 2.296, 10.28], [3.879, 7.87, 9.144], [1.112, 4.947, 7.529], [1.286, 8.006, 5.882], [10.136, 1.592, 10.571], [8.335, 9.865, 14.118], [4.82, 10.1, 5.916], [6.773, 6.34, 7.314], [8.694, 3.519, 11.647], [9.964, 7.728, 9.652], [9.26, 3.594, 5.83], [5.319, 1.043, 6.406], [2.755, 3.003, 9.277], [3.029, 8.718, 12.28], [3.036, 10.315, 12.014], [9.29, 6.03, 7.512], [9.034, 8.709, 5.803], [0.013, 8.662, 5.153], [8.076, 6.075, 6.43], [2.578, 8.879, 5.493], [1.52, 6.485, 5.404], [8.101, 0.973, 5.906], [6.541, 9.295, 12.224], [2.282, 7.484, 11.573], [9.78, 7.627, 11.25], [0.729, 7.614, 11.936], [3.565, 8.89, 7.922], [4.25, 2.17, 6.01], [4.524, 0.142, 11.397], [8.122, 0.948, 12.087], [6.859, 5.362, 24.14], [7.532, 2.079, 18.728], [4.147, 5.599, 24.24], [4.62, 9.495, 20.495], [1.144, 10.01, 20.793], [0.345, 1.867, 22.084], [4.556, 2.512, 18.595], [4.264, 1.696, 24.28], [8.171, 0.248, 24.282], [4.912, 3.557, 20.786], [5.048, 5.351, 18.912], [9.225, 5.686, 20.578], [1.875, 3.584, 16.785], [6.929, 7.29, 23.454], [1.365, 3.555, 22.671], [5.226, 7.312, 24.673], [10.445, 3.48, 24.259], [3.51, 10.024, 18.771], [6.812, 6.828, 17.501], [8.235, 2.772, 16.688], [10.153, 3.957, 19.92], [9.64, 9.176, 20.639], [7.515, 3.836, 20.882], [6.132, 0.11, 20.826], [9.522, 9.07, 24.075], [9.449, 5.979, 18.48], [6.265, 3.577, 19.206], [8.448, 8.782, 19.187], [4.395, 9.227, 17.02], [7.988, 8.048, 24.847], [8.274, 6.172, 22.309], [9.137, 5.099, 23.834], [5.654, 1.946, 22.847], [1.404, 10.461, 18.791], [2.678, 2.106, 23.198], [4.858, 5.386, 22.425], [7.223, 6.406, 20.041], [2.293, 5.012, 23.677], [2.942, 10.488, 24.439], [8.446, 9.003, 22.365], [6.349, 3.868, 22.692], [1.172, 8.499, 18.354], [3.349, 9.431, 22.128], [2.473, 3.753, 20.921], [10.22, 6.759, 24.32], [4.137, 8.926, 23.909], [0.465, 4.363, 17.863], [7.632, 8.787, 17.349], [4.594, 3.647, 24.754], [5.455, 0.007, 24.4], [7.982, 3.286, 23.738], [7.316, 4.389, 17.657], [6.652, 1.533, 16.081], [3.677, 5.514, 20.567], [9.038, 10.191, 16.732], [9.349, 1.791, 23.617], [9.956, 0.457, 19.386], [0.17, 0.342, 24.227], [2.164, 1.979, 19.003], [9.131, 2.155, 19.964], [6.791, 0.106, 22.774], [3.168, 2.198, 17.064], [6.116, 9.25, 16.17], [2.84, 7.34, 24.135], [1.651, 0.21, 22.706], [2.055, 5.598, 18.972], [1.257, 6.817, 22.928], [5.762, 8.76, 22.506], [10.297, 7.319, 20.856], [10.482, 5.079, 22.243], [0.799, 8.786, 23.043], [9.393, 4.632, 16.293], [3.894, 0.534, 15.984], [1.068, 6.245, 16.738], [5.382, 2.096, 13.301], [2.798, 0.475, 13.49], [1.674, 0.648, 16.794], [3.483, 2.454, 20.143], [1.969, 6.994, 17.881], [5.431, 4.064, 11.506], [5.951, 6.87, 19.1], [7.067, 3.723, 15.007], [8.413, 1.273, 21.804], [0.573, 10.154, 14.73], [4.662, 7.373, 20.318], [4.536, 2.837, 11.891], [8.463, 5.889, 17.076], [3.612, 1.079, 20.972], [9.874, 2.644, 17.858], [8.771, 7.361, 16.292], [3.579, 7.386, 17.405], [4.484, 3.169, 15.812], [5.786, 8.746, 18.651], [9.334, 1.818, 15.132], [2.404, 6.643, 21.377], [3.022, 3.493, 12.562], [2.358, 10.384, 15.138], [9.486, 0.16, 15.178], [2.859, 8.864, 15.411], [5.859, 2.583, 14.981]]}, "structure_after_r2SCAN": {"cell_angstrom": [10.5, 10.5, 30.0], "elements": "O O O Si O O Si Si O O O O O O Si O O Si Si O O O Si O O Si Si Si Si O O O Si Si O O O O O O O O O Si O Si O O O O O O Si Si Si O Si O Si O Si O O Si O Si Si O O O O O O O Hf Hf O O O Hf O O O Hf O Hf Hf O O O O Hf O Hf O O Hf O Hf O Hf O O Hf O Hf O O O O O O Hf O O O O Hf Hf Hf O O O O O Hf O Hf O O O Hf Hf Hf O O Hf O Hf O O O O O O O O O O V V O V O O O O V V O O O O O O O O O V V O V", "tags": "0101010001001100011110011111000000101000011100110011001110000000111100112121111221111222211111112111122221221222211122112221111212112112212211211111111111111111111111111111", "positions_angstrom": [[1.491, 1.993, 8.776], [2.159, 4.265, 10.154], [9.067, 2.102, 5.27], [5.734, 9.62, 10.832], [9.126, 8.83, 7.427], [2.75, 6.08, 12.054], [10.117, 4.784, 8.151], [3.852, 3.66, 6.439], [1.049, 8.034, 7.494], [5.03, 8.352, 10.166], [8.272, 7.332, 5.427], [5.706, 0.946, 7.997], [7.603, 2.071, 9.725], [0.304, 10.134, 8.95], [5.2, 6.271, 7.053], [8.322, 10.027, 5.232], [3.523, 3.583, 7.999], [0.839, 0.883, 9.794], [2.102, 4.629, 11.739], [0.537, 4.589, 12.148], [9.018, 8.975, 11.694], [2.605, 4.09, 5.526], [10.39, 8.672, 8.43], [1.892, 0.307, 10.894], [9.039, 6.241, 11.606], [8.628, 2.057, 10.989], [7.992, 9.916, 12.488], [9.661, 4.768, 11.307], [1.323, 4.971, 5.901], [8.034, 4.657, 5.623], [4.728, 7.453, 6.047], [4.507, 6.543, 8.501], [7.152, 0.854, 8.748], [3.943, 8.838, 6.343], [2.517, 7.647, 9.967], [4.949, 4.838, 6.349], [10.005, 4.704, 9.726], [9.481, 3.463, 7.447], [6.614, 1.457, 5.551], [8.233, 0.871, 7.529], [0.058, 4.29, 5.161], [6.885, 10.12, 9.775], [3.814, 2.339, 10.28], [3.883, 7.869, 9.14], [1.112, 4.947, 7.529], [1.286, 8.006, 5.882], [10.123, 1.618, 10.558], [8.381, 9.893, 14.057], [4.82, 10.1, 5.916], [6.773, 6.34, 7.314], [8.664, 3.541, 11.636], [9.985, 7.711, 9.641], [9.26, 3.594, 5.83], [5.319, 1.043, 6.406], [2.73, 3.026, 9.268], [3.028, 8.766, 12.268], [3.065, 10.348, 11.909], [9.29, 6.03, 7.512], [9.034, 8.709, 5.803], [0.013, 8.662, 5.153], [8.076, 6.075, 6.43], [2.578, 8.879, 5.493], [1.52, 6.485, 5.404], [8.101, 0.973, 5.906], [6.522, 9.316, 12.212], [2.266, 7.533, 11.57], [9.77, 7.646, 11.234], [0.713, 7.675, 11.933], [3.565, 8.89, 7.922], [4.25, 2.17, 6.01], [4.533, 0.135, 11.26], [8.105, 0.969, 12.059], [6.85, 5.536, 23.89], [7.575, 2.251, 18.5], [4.138, 5.773, 23.99], [4.622, 9.665, 20.262], [1.158, 10.174, 20.548], [0.331, 2.05, 21.815], [4.578, 2.688, 18.355], [4.254, 1.87, 24.029], [8.162, 0.421, 24.032], [4.945, 3.7, 20.558], [5.091, 5.505, 18.691], [9.214, 5.848, 20.339], [1.902, 3.777, 16.545], [6.919, 7.463, 23.204], [1.356, 3.729, 22.421], [5.216, 7.486, 24.423], [10.436, 3.653, 24.009], [3.531, 10.199, 18.54], [6.84, 6.987, 17.265], [8.282, 2.933, 16.467], [10.194, 4.149, 19.673], [9.654, 9.349, 20.407], [7.544, 4.047, 20.63], [6.12, 0.295, 20.583], [9.512, 9.243, 23.825], [9.447, 6.166, 18.232], [6.294, 3.726, 18.968], [8.488, 8.968, 18.94], [4.428, 9.396, 16.802], [7.978, 8.221, 24.596], [8.265, 6.346, 22.059], [9.128, 5.272, 23.584], [5.645, 2.119, 22.596], [1.424, 10.636, 18.548], [2.668, 2.279, 22.948], [4.848, 5.56, 22.175], [7.229, 6.654, 19.802], [2.284, 5.185, 23.427], [2.933, 10.662, 24.189], [8.437, 9.176, 22.115], [6.34, 4.041, 22.442], [1.218, 8.666, 18.099], [3.34, 9.599, 21.881], [2.498, 3.927, 20.68], [10.211, 6.932, 24.07], [4.127, 9.099, 23.659], [0.489, 4.547, 17.609], [7.671, 8.942, 17.112], [4.585, 3.82, 24.504], [5.446, 0.18, 24.15], [7.973, 3.46, 23.488], [7.358, 4.56, 17.434], [6.676, 1.716, 15.888], [3.684, 5.698, 20.324], [9.093, 10.396, 16.582], [9.339, 1.964, 23.366], [9.992, 0.645, 19.149], [0.16, 0.515, 23.977], [2.191, 2.149, 18.761], [9.186, 2.335, 19.738], [6.782, 0.28, 22.524], [3.186, 2.39, 16.834], [6.149, 9.453, 15.964], [2.831, 7.513, 23.885], [1.641, 0.383, 22.456], [2.073, 5.787, 18.716], [1.248, 6.99, 22.678], [5.753, 8.934, 22.256], [10.276, 7.487, 20.622], [10.468, 5.246, 21.995], [0.79, 8.959, 22.792], [9.434, 4.796, 16.046], [3.916, 0.705, 15.795], [1.108, 6.424, 16.473], [5.464, 2.214, 13.124], [2.871, 0.617, 13.332], [1.68, 0.846, 16.568], [3.506, 2.631, 19.909], [2.017, 7.168, 17.618], [5.31, 4.29, 11.395], [5.951, 7.052, 18.848], [7.106, 3.909, 14.82], [8.409, 1.45, 21.563], [0.624, 10.313, 14.53], [4.642, 7.541, 20.065], [4.524, 2.994, 11.816], [8.484, 6.047, 16.821], [3.615, 1.256, 20.744], [9.921, 2.824, 17.62], [8.798, 7.524, 16.044], [3.656, 7.532, 17.206], [4.516, 3.361, 15.592], [5.817, 8.908, 18.432], [9.341, 1.949, 14.894], [2.393, 6.797, 21.126], [3.001, 3.547, 12.553], [2.387, 10.542, 14.96], [9.534, 0.301, 15.014], [2.875, 9.015, 15.268], [5.898, 2.769, 14.79]]}, "run_times": ["melt and quench of 2 cells with the learned potential PET-MAD, 64 runs (172 atoms): 2,081 to 5,936 s each on 4 vCPUs (AMD EPYC, Intel Xeon).", "r²SCAN relaxation, 128 runs (172 atoms): 104 to 733 s each on 16 vCPUs (AMD EPYC, Intel Xeon).", "HSE06 single point, 4 runs (172 atoms): 557 to 805 s each on 16 vCPUs (AMD EPYC)."]}